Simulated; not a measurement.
{"film": "amorphous In–Ga–Zn oxide (In:Ga:Zn = 2:3:1)", "defect": "one added H", "series": "Added H atoms in amorphous In–Ga–Zn oxide (In:Ga:Zn = 2:3:1), from site to site", "method": "Plane-wave PAW DFT in our DFT code, at the one k-point (¼, ¼, ¼) and at the film's own fixed lattice. r²SCAN found the structures, with the middle of a smooth cutoff at 330 eV in the searches and then at 540 eV. HSE06, DD-PBE0 and HISS are single points at those structures, at 510 eV. DD-PBE0 has 1/ε∞ = 0.282 of exact exchange, by the film's calculated ε∞, and HISS is a double range-separated hybrid. An even number of electrons was relaxed without spin, and then tested for a lower magnetic state in r²SCAN, but in the hybrids only at saddles with a narrow gap. \"HSE06, relaxed\" is no single point, but has each structure converged again in HSE06. At each charge DFT relaxed starting structures about the site, and for a full shell that stayed there a learned potential proposed more. The lowest form at the site was taken, which needn't be the lowest in the cell. Where hops were searched, it then settled, step by step, into any lower minimum that it reaches with its electrons kept, either over less than 0.2 eV or, if that minimum is no hop away, by a way no higher than its lowest hop. Values are for the settled form unless they say otherwise. H was searched throughout one sphere, of radius 3.5 Å about an O, so its forms lie at different places. At +1 it's a hydroxyl. At −1 it was searched as H⁻ on metal, and separately as a hydroxyl beside two electrons that metals trap within 4.2 Å of the H, and a level takes the lower of those in each method unless it says otherwise. That second search mostly began by drawing two metals together as the O between them made way. It had no learned potential, hops or settling, so how fast its form arises is unknown, and charge 0 wasn't started from it. A hop moves an O or H by over 1.5 Å to another site, or changes what an H is bonded to. It keeps any trapped electrons at every minimum and saddle on its way, and in r²SCAN has a barrier back of at least 0.15 eV. Its barrier is r²SCAN's highest saddle over the start, with no zero-point energy or correction for images. Where it has several, those within 0.1 eV of that one were tested too, and some lower ones, as where its prefactor is large. Its rate adds the waiting time over any of them that lengthens the wait by a quarter or more in some method. An untested one may still be the slowest. A rate is along that one way, and counts no time in any minimum but the start. A hop's end may fall further. A single hop may be undone, so these aren't the activation energies of diffusion. Climbing-image nudged elastic bands (NEBs) ran towards the likeliest neighbouring minima. A saddle was sought at each hump, and any that converged was relaxed down both sides, until saddles, or NEBs with no hump, joined the two ends, or a few rounds had run. The lowest hops found are given, with each sort of end in turn. Rates are from harmonic transition-state theory with quantum modes and no thermal expansion, times Skodje and Truhlar's tunnelling factor for a parabolic barrier. A prefactor is one saddle's rate divided by exp(−barrier/kT), so it includes the zero-point energy, which the barrier leaves out. Every method's rate has r²SCAN's prefactor, in which any other mode within 15 cm⁻¹ of zero counts as 15. The modes are the whole cell's, at the lower cutoff. Structures and charges are r²SCAN's. In, Ga and Zn count as bonded to O within 2.65, 2.35 and 2.5 Å, and to H within 2.45, 2.2 and 2.25. A bond to O is broken or made if it passes that by 0.15 Å on both sides. Coordinates are in Å from the O, the vacant site, the H or the middle of two H.", "film's_making": "The film is modelled by 8 cubic, periodic and stoichiometric cells of 174 atoms, with no surface and no hydrogen of their own. A learned potential cooled each from a melt, at 10 K/ps from 1,900 to 700 K, at no pressure. r²SCAN relaxed the cells to zero pressure, though a cube keeps a shear stress of about 1 GPa, and aged them: it put a vacancy (neutral, and +2) or a proton at each O, or a hydride beside each metal atom, relaxed, undid that and relaxed again, and kept any form that was over 0.04 eV lower with no O–O or metal–metal bond. A wider search can still find lower ones. A sputtered or ALD film isn't made so, and its structure may differ.", "known_errors": "At 34 sites r²SCAN's search was repeated with twice the effort and another seed. Of their 50 lowest barriers, 37 stayed within 0.05 eV. The rest moved by a median of 24%, and three several-fold, mostly as the defect began in another form. At the full cutoff and with opposite finite differences, 12 hops' r²SCAN prefactors moved by 0.08 of a decade (root mean square; 20%), but the harmonic approximation itself wasn't tested. Converged again in cells eight times as large, in r²SCAN at the lower cutoff, 61 barriers moved by 0.10 eV (root mean square; 12% of their mean), and most where the defect rearranges the film widely. Nine more had saddles whose filled level lay over r²SCAN's conduction edge or within 0.3 eV of it, and at least four of those ionised. Even with their electrons kept at the defect, the nine fell by 25% on average (17% in HSE06 at those structures), and two by over 75%. At the same structures, 31 r²SCAN barriers differed in VASP by 0.05 eV (root mean square; 6%). Against the RPA at the same structures, 36 barriers of defects with H were on average 12% lower in r²SCAN, and 7 to 8% in HSE06 and DD-PBE0, while HISS's scattered by 12%. For 24 of bare vacancies, the root mean square difference was 5% in HSE06 and DD-PBE0, 10% in r²SCAN and 14% in HISS. ", "lab_check": "We found no measurement of single hops in a film, or of H⁻'s, so only H⁺'s long-range diffusion was tested. For H⁺ in crystalline In₂O₃, HSE06's diffusivity at 450 °C was 6 times the measured one, within our bar of 30 times, but its activation energy was 44% (0.21 eV) too high, which misses our bar of 25%. In amorphous InGaZnO₄, HSE06's diffusivity (a geometric mean of eight cells) was off from four measured ones by a factor of 12 (from the logarithms' root mean square), within the bar of 30, being about 12 times too low at 100 °C and 19 times too high at 400. Its activation energy was 54% (0.44 eV) over the slope through those four, which misses the bar of 25%, and the other methods' were 46 to 68% over. The search was widened after the first comparison, in which HSE06 had a factor of 14 and 61%. The four are from one study, by way of a later paper's figure, of films rich in H whose ratio we took to be 1:1:1, and don't lie on one line: deuterium's slope up to 200 °C is 0.89 eV, and H's from 300 °C is 1.29. In crystalline ZnO, where we set no bar as measured slopes disagree, HSE06's diffusivity at 300 °C was about 85 times two measured ones, which traps may lower. Models of films' anneals and transistors' drift that were built on like calculations have missed their tests against measurements.", "cell": {"atoms": "In24 Ga36 Zn12 O102", "side_Å": 12.98, "film's_density_g/cm³": 5.81}, "site": "cell 7, site 93, an O that was chosen at random, apart from its cell's others", "charges": [{"charge": "+1", "start": {"hydrogen_is": "a hydroxyl", "hydrogen": [{"nearest_O_Å": 1.017, "next_O_Å": 1.59, "between_those_O_Å": 2.6, "nearest_O's_metals": "Zn at 2.02 Å (4 O), In at 2.19 Å (6 O), In at 2.25 Å (6 O)", "Bader_charge_e": 0.64}]}, "search": "15 relaxations at neighbouring places, 34 NEBs and 37 saddles", "hops": [{"hop": "the proton moves to another O", "saddles_on_the_way": 1, "H_moves_Å": [2.02], "film's_change": {"furthest_move": "O by 0.89 Å", "move_over_0.5_Å": "4 O and 1 Ga", "bonds_broken": "3 In–O and 2 Ga–O", "bonds_made": "1 Ga–O and 1 Zn–O"}, "saddle": {"its_unstable_mode_moves_most": "H", "hydrogen": [{"nearest_O_Å": 0.985, "next_O_Å": 1.94, "between_those_O_Å": 2.81, "nearest_O's_metals": "Zn at 2.01 Å (4 O), In at 2.19 Å (5 O), In at 2.24 Å (5 O)", "Bader_charge_e": 0.61}], "atoms_within_3.5_Å_of_the_moving_H_xyz": "H 0.00 0.00 0.00; O 0.54 -0.48 -0.66; O -0.36 0.26 1.88; Zn -0.47 -2.22 -0.59; Ga 0.31 1.87 1.39; O -0.78 2.28 -0.03; In 2.63 -0.16 0.06; O 2.07 1.74 0.70; In 0.13 -0.21 -2.79; Ga -2.34 1.71 0.61; O -3.13 0.03 0.39; O -1.26 -1.78 -2.40; O 1.08 -3.22 0.26; O -0.98 1.49 -2.96", "imaginary_wavenumber_cm⁻¹": 136}, "end": {"hydrogen_is": "a hydroxyl", "hydrogen": [{"nearest_O_Å": 0.973, "next_O_Å": 1.97, "between_those_O_Å": 2.8, "nearest_O's_metals": "Ga at 1.88 Å (4 O), In at 2.17 Å (5 O)", "Bader_charge_e": 0.6}]}, "end_over_the_start_eV": {"r²SCAN": 0.06, "HSE06": 0.1, "DD-PBE0": 0.11, "HISS": 0.12, "HSE06, relaxed": 0.11}, "barrier_eV": {"r²SCAN": 0.58, "HSE06": 0.66, "DD-PBE0": 0.69, "HISS": 0.79, "HSE06, relaxed": 0.66}, "barrier's_range_across_methods": {"eV": 0.21, "percent_of_their_mean": 30}, "zero-point_change_eV": -0.04, "rates": {"100 °C": {"prefactor_THz": 24.0, "log10_of_the_rate_per_second": {"r²SCAN": 5.5, "HSE06": 4.4, "DD-PBE0": 4.1, "HISS": 2.7, "HSE06, relaxed": 4.4}, "range_in_decades": 2.8, "H's_rate_over_D's": 1.0}, "250 °C": {"prefactor_THz": 23.0, "log10_of_the_rate_per_second": {"r²SCAN": 7.7, "HSE06": 7.0, "DD-PBE0": 6.7, "HISS": 5.8, "HSE06, relaxed": 7.0}, "range_in_decades": 2.0, "H's_rate_over_D's": 1.0}, "400 °C": {"prefactor_THz": 23.0, "log10_of_the_rate_per_second": {"r²SCAN": 9.0, "HSE06": 8.4, "DD-PBE0": 8.2, "HISS": 7.5, "HSE06, relaxed": 8.4}, "range_in_decades": 1.5, "H's_rate_over_D's": 1.0}}}, {"hop": "the proton moves to another O", "saddles_on_the_way": 5, "at_the_highest": "a rearrangement on the way", "H_moves_Å": [2.06], "film's_change": {"furthest_move": "Ga by 1.40 Å", "move_over_0.5_Å": "2 Ga, 6 O and 1 Zn", "bonds_broken": "4 In–O, 3 Ga–O and 1 Zn–O", "bonds_made": "5 Ga–O and 2 Zn–O"}, "saddle": {"its_unstable_mode_moves_most": "H", "hydrogen": [{"nearest_O_Å": 0.979, "next_O_Å": 1.71, "between_those_O_Å": 2.59, "nearest_O's_metals": "Ga at 1.85 Å (5 O), Ga at 1.92 Å (5 O)", "Bader_charge_e": 0.62}], "atoms_within_3.5_Å_of_the_moving_H_xyz": "H 0.00 0.00 0.00; O 0.22 0.41 0.86; O 0.28 -0.07 -1.68; Ga -1.10 0.49 2.16; Ga 1.51 -0.36 2.05; Ga 1.54 1.36 -1.65; Ga -1.55 0.04 -2.13; In 1.44 -1.80 -1.40; O 1.93 -1.82 0.62; O -1.87 -1.28 1.84; O -2.47 -1.20 -1.21; O 1.77 2.51 -0.23; O -2.46 1.45 1.17; O -2.12 1.70 -1.65; O 3.03 0.22 -1.49; O -0.12 -3.16 -1.24; O 0.87 0.96 3.22", "imaginary_wavenumber_cm⁻¹": 33}, "end": {"hydrogen_is": "a hydroxyl", "hydrogen": [{"nearest_O_Å": 1.047, "next_O_Å": 1.48, "between_those_O_Å": 2.52, "nearest_O's_metals": "Ga at 1.89 Å (5 O), Ga at 1.90 Å (5 O)", "Bader_charge_e": 0.64}]}, "end_over_the_start_eV": {"r²SCAN": 0.18, "HSE06": 0.2, "DD-PBE0": 0.22, "HISS": 0.27}, "barrier_eV": {"r²SCAN": 0.8, "HSE06": 0.86, "DD-PBE0": 0.88, "HISS": 0.95}, "barrier's_range_across_methods": {"eV": 0.15, "percent_of_their_mean": 17}, "zero-point_change_eV": -0.05, "other_saddles_that_slow_it": [{"over_r²SCAN's_highest_eV": {"r²SCAN": -0.06, "HSE06": -0.08, "DD-PBE0": -0.09, "HISS": -0.11}, "imaginary_wavenumber_cm⁻¹": 103, "zero-point_change_eV": -0.03, "prefactor_THz": {"100 °C": 13.0, "250 °C": 14.0, "400 °C": 15.0}}], "rates": {"100 °C": {"prefactor_THz": 28.0, "log10_of_the_rate_per_second": {"r²SCAN": 2.6, "HSE06": 1.8, "DD-PBE0": 1.5, "HISS": 0.6}, "range_in_decades": 2.0, "H's_rate_over_D's": 0.9}, "250 °C": {"prefactor_THz": 28.0, "log10_of_the_rate_per_second": {"r²SCAN": 5.6, "HSE06": 5.0, "DD-PBE0": 4.8, "HISS": 4.2}, "range_in_decades": 1.4, "H's_rate_over_D's": 0.9}, "400 °C": {"prefactor_THz": 29.0, "log10_of_the_rate_per_second": {"r²SCAN": 7.3, "HSE06": 6.8, "DD-PBE0": 6.7, "HISS": 6.2}, "range_in_decades": 1.0, "H's_rate_over_D's": 0.9}}, "notes": ["At the saddle, a run in relaxed HSE06 failed.", "At the end, relaxing in HSE06 led to another structure, with a move of 0.5 Å, so that has no value.", "Its rates, and H's over D's (in r²SCAN), count the other saddle given too, while the barrier and the prefactor beside them are those of r²SCAN's highest alone. A height over it is from single points at both saddles, as the search left them, with spin tested only at a narrow gap."]}, {"hop": "the proton moves to another O", "saddles_on_the_way": 2, "at_the_highest": "H turns on its O", "H_moves_Å": [3.1], "film's_change": {"furthest_move": "Zn by 1.67 Å", "move_over_0.5_Å": "1 Zn, 7 O, 1 In and 1 Ga", "bonds_broken": "5 In–O, 1 Ga–O and 2 Zn–O", "bonds_made": "2 In–O and 4 Zn–O"}, "saddle": {"its_unstable_mode_moves_most": "H", "hydrogen": [{"nearest_O_Å": 0.961, "next_O_Å": 2.29, "between_those_O_Å": 2.82, "nearest_O's_metals": "In at 2.07 Å (4 O), In at 2.14 Å (5 O)", "Bader_charge_e": 0.56}], "atoms_within_3.5_Å_of_the_moving_H_xyz": "H 0.00 0.00 0.00; O 0.64 0.52 -0.50; Zn -0.73 -1.18 1.67; O -0.34 0.74 2.14; In -0.08 0.49 -2.44; O 0.98 -2.27 0.76; In 2.56 0.61 0.44; O -1.54 -0.90 -2.16; Ga 0.19 2.40 1.51; O -1.48 -2.64 0.51; O -0.99 2.99 0.27; O 2.00 2.52 1.04; O 3.20 -0.65 -1.09", "imaginary_wavenumber_cm⁻¹": 398}, "end": {"hydrogen_is": "a hydroxyl", "hydrogen": [{"nearest_O_Å": 1.004, "next_O_Å": 1.59, "between_those_O_Å": 2.56, "nearest_O's_metals": "Ga at 1.89 Å (5 O), In at 2.13 Å (6 O)", "Bader_charge_e": 0.62}]}, "end_over_the_start_eV": {"r²SCAN": 0.56, "HSE06": 0.56, "DD-PBE0": 0.57, "HISS": 0.62, "HSE06, relaxed": 0.54}, "barrier_eV": {"r²SCAN": 0.88, "HSE06": 0.92, "DD-PBE0": 0.94, "HISS": 1.0, "HSE06, relaxed": 0.92}, "barrier's_range_across_methods": {"eV": 0.12, "percent_of_their_mean": 13}, "zero-point_change_eV": -0.05, "rates": {"100 °C": {"prefactor_THz": 280.0, "log10_of_the_rate_per_second": {"r²SCAN": 2.6, "HSE06": 2.0, "DD-PBE0": 1.8, "HISS": 0.9, "HSE06, relaxed": 2.0}, "range_in_decades": 1.7, "H's_rate_over_D's": 1.2}, "250 °C": {"prefactor_THz": 280.0, "log10_of_the_rate_per_second": {"r²SCAN": 6.0, "HSE06": 5.5, "DD-PBE0": 5.4, "HISS": 4.8, "HSE06, relaxed": 5.5}, "range_in_decades": 1.2, "H's_rate_over_D's": 1.2}, "400 °C": {"prefactor_THz": 300.0, "log10_of_the_rate_per_second": {"r²SCAN": 7.9, "HSE06": 7.6, "DD-PBE0": 7.5, "HISS": 7.0, "HSE06, relaxed": 7.6}, "range_in_decades": 0.9, "H's_rate_over_D's": 1.2}}}]}, {"charge": "−1", "start": {"hydrogen_is": "H on metal", "hydrogen": [{"nearest_O_Å": 2.347, "its_metals": "Zn at 1.65 Å (4 O), Ga at 1.69 Å (4 O)", "Bader_charge_e": -0.42}]}, "search": "22 relaxations at neighbouring places, 18 NEBs and 22 saddles", "ionising": "It can give electrons to the conduction band, as it becomes a hydroxyl. In r²SCAN the lowest such way found has its top 0.96 eV over the start. That is only an upper bound, and has no rate, since the band lies well over its true edge at this k-point.", "hops": [{"hop": "H moves among the metals", "saddles_on_the_way": 2, "H_moves_Å": [1.97], "film's_change": {"furthest_move": "O by 1.55 Å", "move_over_0.5_Å": "2 O, 1 Zn and 1 Ga", "bonds_broken": "1 Ga–O and 1 Zn–O", "bonds_made": "1 Ga–O and 2 Zn–O"}, "saddle": {"its_unstable_mode_moves_most": "H", "hydrogen": [{"nearest_O_Å": 2.261, "its_metals": "Ga at 1.64 Å (4 O)", "Bader_charge_e": -0.46}], "atoms_within_3.5_Å_of_the_moving_H_xyz": "H 0.00 0.00 0.00; Ga -1.43 -0.80 -0.10; O 2.25 0.18 -0.18; O -1.62 0.40 -1.65; Ga -1.03 1.37 1.73; Zn 1.50 -1.32 -1.46; Ga -0.70 1.98 -1.37; O -0.67 -2.28 0.84; O -2.30 0.08 1.32; O 0.40 0.57 2.59; O -1.05 2.59 0.35; Ga 2.14 1.92 -0.77; In 2.31 -0.01 1.88; O 0.92 2.31 -2.03; O 0.40 -2.95 -1.71", "imaginary_wavenumber_cm⁻¹": 213}, "end": {"hydrogen_is": "H on metal", "hydrogen": [{"nearest_O_Å": 2.319, "its_metals": "Ga at 1.74 Å (4 O), Ga at 1.82 Å (4 O)", "Bader_charge_e": -0.5}]}, "end_over_the_start_eV": {"r²SCAN": 0.49, "HSE06": 0.41, "DD-PBE0": 0.41, "HISS": 0.43, "HSE06, relaxed": 0.41}, "barrier_eV": {"r²SCAN": 0.65, "HSE06": 0.58, "DD-PBE0": 0.57, "HISS": 0.58, "HSE06, relaxed": 0.58}, "barrier's_range_across_methods": {"eV": 0.08, "percent_of_their_mean": 14}, "zero-point_change_eV": -0.02, "rates": {"100 °C": {"prefactor_THz": 3.0, "log10_of_the_rate_per_second": {"r²SCAN": 3.7, "HSE06": 4.7, "DD-PBE0": 4.8, "HISS": 4.7, "HSE06, relaxed": 4.6}, "range_in_decades": 1.1, "H's_rate_over_D's": 1.3}, "250 °C": {"prefactor_THz": 2.8, "log10_of_the_rate_per_second": {"r²SCAN": 6.2, "HSE06": 6.9, "DD-PBE0": 7.0, "HISS": 6.9, "HSE06, relaxed": 6.9}, "range_in_decades": 0.8, "H's_rate_over_D's": 1.2}, "400 °C": {"prefactor_THz": 2.8, "log10_of_the_rate_per_second": {"r²SCAN": 7.6, "HSE06": 8.1, "DD-PBE0": 8.2, "HISS": 8.1, "HSE06, relaxed": 8.1}, "range_in_decades": 0.6, "H's_rate_over_D's": 1.2}}}, {"hop": "H moves among the metals", "saddles_on_the_way": 1, "H_moves_Å": [3.0], "film's_change": {"furthest_move": "O by 0.80 Å", "move_over_0.5_Å": "1 O and 1 Ga", "bonds_made": "2 Ga–O and 1 Zn–O"}, "saddle": {"its_unstable_mode_moves_most": "H", "hydrogen": [{"nearest_O_Å": 2.349, "its_metals": "Ga at 1.75 Å (4 O), Zn at 2.05 Å (4 O)", "Bader_charge_e": -0.47}], "atoms_within_3.5_Å_of_the_moving_H_xyz": "H 0.00 0.00 0.00; Ga -0.04 1.71 0.41; Zn -0.66 -1.55 -1.16; O -1.30 0.92 1.73; O 0.76 -0.75 -2.16; In 2.35 0.20 -1.10; O 1.76 1.99 -0.33; O -1.09 2.47 -0.87; O 2.67 -0.91 0.80; O 0.41 -1.84 2.35; O 0.82 -2.91 -0.45; Ga 1.67 -2.44 1.09; In 0.05 0.16 3.17; Ga -2.69 2.17 -0.20", "imaginary_wavenumber_cm⁻¹": 166}, "end": {"hydrogen_is": "H on metal", "hydrogen": [{"nearest_O_Å": 2.416, "its_metals": "Ga at 1.61 Å (3 O), In at 2.06 Å (5 O)", "Bader_charge_e": -0.45}]}, "end_over_the_start_eV": {"r²SCAN": 0.15, "HSE06": 0.23, "DD-PBE0": 0.26, "HISS": 0.4, "HSE06, relaxed": 0.22}, "barrier_eV": {"r²SCAN": 0.69, "HSE06": 0.73, "DD-PBE0": 0.74, "HISS": 0.82, "HSE06, relaxed": 0.72}, "barrier's_range_across_methods": {"eV": 0.13, "percent_of_their_mean": 17}, "zero-point_change_eV": -0.08, "rates": {"100 °C": {"prefactor_THz": 130.0, "log10_of_the_rate_per_second": {"r²SCAN": 4.7, "HSE06": 4.2, "DD-PBE0": 4.0, "HISS": 3.0, "HSE06, relaxed": 4.4}, "range_in_decades": 1.7, "H's_rate_over_D's": 1.5}, "250 °C": {"prefactor_THz": 82.0, "log10_of_the_rate_per_second": {"r²SCAN": 7.2, "HSE06": 6.9, "DD-PBE0": 6.7, "HISS": 6.0, "HSE06, relaxed": 7.0}, "range_in_decades": 1.2, "H's_rate_over_D's": 1.3}, "400 °C": {"prefactor_THz": 67.0, "log10_of_the_rate_per_second": {"r²SCAN": 8.6, "HSE06": 8.3, "DD-PBE0": 8.3, "HISS": 7.7, "HSE06, relaxed": 8.4}, "range_in_decades": 1.0, "H's_rate_over_D's": 1.2}}}]}], "note_on_the_runs": "A run of rough relaxations has up to four, with the time of all and the steps of the longest.", "run_times": ["rough r²SCAN relaxations of a search, in our DFT code, 10 runs (175 atoms): 210 to 1,708 s each on 4 vCPUs (AMD EPYC, Intel Xeon).", "rough r²SCAN bands, with their saddles and descents, in our DFT code, 50 runs (175 atoms): 119 to 4,964 s each on 8 vCPUs (AMD EPYC, AMD EPYC 9755, Intel Xeon).", "r²SCAN saddle search and single point, in our DFT code, 6 runs (175 atoms): 268 to 925 s each on 8 vCPUs (AMD EPYC, AMD EPYC 9755, Intel Xeon).", "single points in HSE06, DD-PBE0, HISS, with the search for lower states, in our DFT code, 10 runs (175 atoms): 39 to 64 s each on one H100.", "HSE06 saddle search and single point, in our DFT code, 4 runs (175 atoms): 33 to 44 s each on one H100.", "r²SCAN relaxation and single point, in our DFT code, 5 runs (175 atoms): 222 to 711 s each on 8 vCPUs (AMD EPYC, Intel Xeon).", "HSE06 relaxation and single point, in our DFT code, 5 runs (175 atoms): 23 to 35 s each on one H100.", "the whole cell's rough r²SCAN force constants, by finite differences, in our DFT code, 9 runs (175 atoms): 194 to 290 s each on one H100.", "rough r²SCAN bands, with their saddles and descents, in our DFT code, 2 runs (175 atoms): 777 to 1,018 s each on 4 vCPUs (AMD EPYC).", "single points in r²SCAN, HSE06, DD-PBE0, HISS, with the search for lower states, in our DFT code, 4 runs (175 atoms): 41 to 64 s each on one H100."]}